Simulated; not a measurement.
{"series": "A film of a polar (Pca2₁) fluorite-type crystal (001), 8 cation planes thick, at the polar bulk's lattice, between Zr-ended ZrN(111) electrodes", "what_changes": "the film", "about": "These values are gathered from the members' own records, and the series may have further members that aren't given here. A pair of members is compared in the methods that have both. The methods disagree on it if two put it in opposite orders, each by more than any stated margin, and it's otherwise too close to tell if one is within that margin. Signs are counted likewise. A percentage is null where the mean size is within the margin. Agreement between methods doesn't show that they're right.", "quantities": [{"quantity": "the electron barrier at the top electrode, with the polarisation pointing towards it, with HSE06's band edges, in eV", "methods_and_checks": ["Each is a shorted, periodic stack at 0 K, relaxed in r²SCAN+rVV10 in VASP from one domain, with interfaces that the learned potential PET-MAD proposed. The other methods are single points on that structure. The electrodes are strained onto the film, by amounts and in cells that can differ between members. An alloy is one ordered arrangement. A stack with an electrode of pure Fe, Co or Ni has collinear spin, and any other has no spin, even if it's magnetic. A barrier is the distance from the Fermi level to the film's band edge, extrapolated to its outermost cations along the straight line of the electrostatic potential at its middle's atoms, whose slope is the field. In a polar (001) fluorite that line is fitted with a tail from each face, which falls to 31% a plane, so its field is the one that the middle would have without the faces' distortions. The values with HSE06's edges are r²SCAN+rVV10's, moved by HSE06's shift of the edge in the film's bulk, so for one bulk their changes are r²SCAN+rVV10's own. These ideal interfaces miss our marks against measured ones, which are rough, oxidised and full of defects. Our 52 barriers with HSE06's edges are a mean of 0.6 eV (28%) off, counting three that we couldn't calculate as wholly wrong, and their changes between electrodes 0.47 eV (94%), with 71% of signs right. In GaN the Fermi level always came out too near the valence band, by up to 1.2 eV. In our own tests, HSE06 in the whole stack differed from its edges alone by a mean of 0.15 eV, and by up to 0.7 (25%). An electrode twice as thick moved two stacks' barriers by up to 0.07 eV (3%), and Quantum ESPRESSO matched VASP's PBEsol barriers to a mean of 0.01 eV (under 1%). Faces of nearly the same energy can have very different barriers, and the search can miss a lower one. Between HfO₂, Hf₀.₅Zr₀.₅O₂ and ZrO₂ on one electrode, beyond the usual shift between those films, 30% of the barriers differed by over 0.25 eV (14% of their mean), and the worst by 2.5 eV, which can reverse the change on switching. So such a difference may come from the face that was found, and not from the film or electrode."], "members": [{"member": "HfO₂", "note": "Its cell has 52 Å², with an electrode strained by up to 7%. The film is reconstructed at the face that the polarisation points towards, which can move a barrier by several tenths of an eV.", "HSE06's edges on r²SCAN+rVV10's line-up": 1.08}, {"member": "Hf₀.₅Zr₀.₅O₂", "note": "Its cell has 79 Å², with an electrode strained by up to 7%. The film is reconstructed at the face that the polarisation points towards, which can move a barrier by several tenths of an eV. It has doubts on carriers that may spill into the film in r²SCAN+rVV10 and a barrier that electrons in the film probably pin.", "HSE06's edges on r²SCAN+rVV10's line-up": 0.59}, {"member": "ZrO₂", "note": "Its cell has 80 Å², with an electrode strained by up to 6%. The film is reconstructed at the face that the polarisation points towards, which can move a barrier by several tenths of an eV. It has doubts on carriers that may spill into the film in r²SCAN+rVV10 and a barrier that electrons in the film probably pin.", "HSE06's edges on r²SCAN+rVV10's line-up": 0.57}]}, {"quantity": "the electron barrier at the top electrode, with the polarisation pointing towards it, in eV", "methods_and_checks": ["Each is a shorted, periodic stack at 0 K, relaxed in r²SCAN+rVV10 in VASP from one domain, with interfaces that the learned potential PET-MAD proposed. The other methods are single points on that structure. The electrodes are strained onto the film, by amounts and in cells that can differ between members. An alloy is one ordered arrangement. A stack with an electrode of pure Fe, Co or Ni has collinear spin, and any other has no spin, even if it's magnetic. A barrier is the distance from the Fermi level to the film's band edge, extrapolated to its outermost cations along the straight line of the electrostatic potential at its middle's atoms, whose slope is the field. In a polar (001) fluorite that line is fitted with a tail from each face, which falls to 31% a plane, so its field is the one that the middle would have without the faces' distortions. These ideal interfaces miss our marks against measured ones, which are rough, oxidised and full of defects. Our 52 barriers with HSE06's edges are a mean of 0.6 eV (28%) off, counting three that we couldn't calculate as wholly wrong, and their changes between electrodes 0.47 eV (94%), with 71% of signs right. In GaN the Fermi level always came out too near the valence band, by up to 1.2 eV. In our own tests, HSE06 in the whole stack differed from its edges alone by a mean of 0.15 eV, and by up to 0.7 (25%). An electrode twice as thick moved two stacks' barriers by up to 0.07 eV (3%), and Quantum ESPRESSO matched VASP's PBEsol barriers to a mean of 0.01 eV (under 1%). Faces of nearly the same energy can have very different barriers, and the search can miss a lower one. Between HfO₂, Hf₀.₅Zr₀.₅O₂ and ZrO₂ on one electrode, beyond the usual shift between those films, 30% of the barriers differed by over 0.25 eV (14% of their mean), and the worst by 2.5 eV, which can reverse the change on switching. So such a difference may come from the face that was found, and not from the film or electrode."], "members": [{"member": "HfO₂", "note": "Its cell has 52 Å², with an electrode strained by up to 7%. The film is reconstructed at the face that the polarisation points towards, which can move a barrier by several tenths of an eV.", "r²SCAN+rVV10": 0.66, "PBEsol": 0.6, "LDA": 0.57, "RPBE": 0.64, "TASK": 0.85}, {"member": "Hf₀.₅Zr₀.₅O₂", "note": "Its cell has 79 Å², with an electrode strained by up to 7%. The film is reconstructed at the face that the polarisation points towards, which can move a barrier by several tenths of an eV. It has doubts on carriers that may spill into the film in r²SCAN+rVV10 and a barrier that electrons in the film probably pin.", "r²SCAN+rVV10": 0.17, "PBEsol": 0.18, "LDA": 0.18, "RPBE": 0.14, "TASK": 0.07}, {"member": "ZrO₂", "note": "Its cell has 80 Å², with an electrode strained by up to 6%. The film is reconstructed at the face that the polarisation points towards, which can move a barrier by several tenths of an eV. It has doubts on carriers that may spill into the film in r²SCAN+rVV10 and a barrier that electrons in the film probably pin.", "r²SCAN+rVV10": 0.16, "PBEsol": 0.16, "LDA": 0.15, "RPBE": 0.13, "TASK": 0.09}], "agreement": {"margin": 0.05, "all methods": {"on_each_member's_sign": {"agree": 3, "disagree": 0}, "on_each_pair's_order": {"agree": 2, "disagree": 0, "too_close_to_tell": 1}}, "PBEsol against r²SCAN+rVV10": {"on_each_member's_sign": {"agree": 3, "disagree": 0}, "on_each_pair's_order": {"agree": 2, "disagree": 0, "too_close_to_tell": 1}, "mean_difference": -0.0167, "mean_absolute_difference_as_percent_of_the_mean_size": 7.1, "mean_absolute_difference_in_changes_between_members_as_percent_of_their_mean_size": 14.0}, "LDA against r²SCAN+rVV10": {"on_each_member's_sign": {"agree": 3, "disagree": 0}, "on_each_pair's_order": {"agree": 2, "disagree": 0, "too_close_to_tell": 1}, "mean_difference": -0.03, "mean_absolute_difference_as_percent_of_the_mean_size": 11.1, "mean_absolute_difference_in_changes_between_members_as_percent_of_their_mean_size": 20.0}, "RPBE against r²SCAN+rVV10": {"on_each_member's_sign": {"agree": 3, "disagree": 0}, "on_each_pair's_order": {"agree": 2, "disagree": 0, "too_close_to_tell": 1}, "mean_difference": -0.0267, "mean_absolute_difference_as_percent_of_the_mean_size": 8.1, "mean_absolute_difference_in_changes_between_members_as_percent_of_their_mean_size": 2.0}, "TASK against r²SCAN+rVV10": {"on_each_member's_sign": {"agree": 3, "disagree": 0}, "on_each_pair's_order": {"agree": 2, "disagree": 0, "too_close_to_tell": 1}, "mean_difference": 0.00667, "mean_absolute_difference_as_percent_of_the_mean_size": 36.4, "mean_absolute_difference_in_changes_between_members_as_percent_of_their_mean_size": 58.0}}}, {"quantity": "the electron barrier at the top electrode, with the polarisation pointing away from it, with HSE06's band edges, in eV", "methods_and_checks": ["Each is a shorted, periodic stack at 0 K, relaxed in r²SCAN+rVV10 in VASP from one domain, with interfaces that the learned potential PET-MAD proposed. The other methods are single points on that structure. The electrodes are strained onto the film, by amounts and in cells that can differ between members. An alloy is one ordered arrangement. A stack with an electrode of pure Fe, Co or Ni has collinear spin, and any other has no spin, even if it's magnetic. A barrier is the distance from the Fermi level to the film's band edge, extrapolated to its outermost cations along the straight line of the electrostatic potential at its middle's atoms, whose slope is the field. In a polar (001) fluorite that line is fitted with a tail from each face, which falls to 31% a plane, so its field is the one that the middle would have without the faces' distortions. The values with HSE06's edges are r²SCAN+rVV10's, moved by HSE06's shift of the edge in the film's bulk, so for one bulk their changes are r²SCAN+rVV10's own. These ideal interfaces miss our marks against measured ones, which are rough, oxidised and full of defects. Our 52 barriers with HSE06's edges are a mean of 0.6 eV (28%) off, counting three that we couldn't calculate as wholly wrong, and their changes between electrodes 0.47 eV (94%), with 71% of signs right. In GaN the Fermi level always came out too near the valence band, by up to 1.2 eV. In our own tests, HSE06 in the whole stack differed from its edges alone by a mean of 0.15 eV, and by up to 0.7 (25%). An electrode twice as thick moved two stacks' barriers by up to 0.07 eV (3%), and Quantum ESPRESSO matched VASP's PBEsol barriers to a mean of 0.01 eV (under 1%). Faces of nearly the same energy can have very different barriers, and the search can miss a lower one. Between HfO₂, Hf₀.₅Zr₀.₅O₂ and ZrO₂ on one electrode, beyond the usual shift between those films, 30% of the barriers differed by over 0.25 eV (14% of their mean), and the worst by 2.5 eV, which can reverse the change on switching. So such a difference may come from the face that was found, and not from the film or electrode."], "members": [{"member": "HfO₂", "note": "Its cell has 52 Å², with an electrode strained by up to 7%. The film is reconstructed at the face that the polarisation points towards, which can move a barrier by several tenths of an eV.", "HSE06's edges on r²SCAN+rVV10's line-up": 1.57}, {"member": "Hf₀.₅Zr₀.₅O₂", "note": "Its cell has 79 Å², with an electrode strained by up to 7%. The film is reconstructed at the face that the polarisation points towards, which can move a barrier by several tenths of an eV. It has doubts on carriers that may spill into the film in r²SCAN+rVV10 and a barrier that electrons in the film probably pin.", "HSE06's edges on r²SCAN+rVV10's line-up": 1.28}, {"member": "ZrO₂", "note": "Its cell has 80 Å², with an electrode strained by up to 6%. The film is reconstructed at the face that the polarisation points towards, which can move a barrier by several tenths of an eV. It has doubts on carriers that may spill into the film in r²SCAN+rVV10 and a barrier that electrons in the film probably pin.", "HSE06's edges on r²SCAN+rVV10's line-up": 1.18}]}, {"quantity": "the electron barrier at the top electrode, with the polarisation pointing away from it, in eV", "methods_and_checks": ["Each is a shorted, periodic stack at 0 K, relaxed in r²SCAN+rVV10 in VASP from one domain, with interfaces that the learned potential PET-MAD proposed. The other methods are single points on that structure. The electrodes are strained onto the film, by amounts and in cells that can differ between members. An alloy is one ordered arrangement. A stack with an electrode of pure Fe, Co or Ni has collinear spin, and any other has no spin, even if it's magnetic. A barrier is the distance from the Fermi level to the film's band edge, extrapolated to its outermost cations along the straight line of the electrostatic potential at its middle's atoms, whose slope is the field. In a polar (001) fluorite that line is fitted with a tail from each face, which falls to 31% a plane, so its field is the one that the middle would have without the faces' distortions. These ideal interfaces miss our marks against measured ones, which are rough, oxidised and full of defects. Our 52 barriers with HSE06's edges are a mean of 0.6 eV (28%) off, counting three that we couldn't calculate as wholly wrong, and their changes between electrodes 0.47 eV (94%), with 71% of signs right. In GaN the Fermi level always came out too near the valence band, by up to 1.2 eV. In our own tests, HSE06 in the whole stack differed from its edges alone by a mean of 0.15 eV, and by up to 0.7 (25%). An electrode twice as thick moved two stacks' barriers by up to 0.07 eV (3%), and Quantum ESPRESSO matched VASP's PBEsol barriers to a mean of 0.01 eV (under 1%). Faces of nearly the same energy can have very different barriers, and the search can miss a lower one. Between HfO₂, Hf₀.₅Zr₀.₅O₂ and ZrO₂ on one electrode, beyond the usual shift between those films, 30% of the barriers differed by over 0.25 eV (14% of their mean), and the worst by 2.5 eV, which can reverse the change on switching. So such a difference may come from the face that was found, and not from the film or electrode."], "members": [{"member": "HfO₂", "note": "Its cell has 52 Å², with an electrode strained by up to 7%. The film is reconstructed at the face that the polarisation points towards, which can move a barrier by several tenths of an eV.", "r²SCAN+rVV10": 1.15, "PBEsol": 0.98, "LDA": 0.9, "RPBE": 1.07, "TASK": 1.48}, {"member": "Hf₀.₅Zr₀.₅O₂", "note": "Its cell has 79 Å², with an electrode strained by up to 7%. The film is reconstructed at the face that the polarisation points towards, which can move a barrier by several tenths of an eV. It has doubts on carriers that may spill into the film in r²SCAN+rVV10 and a barrier that electrons in the film probably pin.", "r²SCAN+rVV10": 0.86, "PBEsol": 0.72, "LDA": 0.68, "RPBE": 0.75, "TASK": 1.04}, {"member": "ZrO₂", "note": "Its cell has 80 Å², with an electrode strained by up to 6%. The film is reconstructed at the face that the polarisation points towards, which can move a barrier by several tenths of an eV. It has doubts on carriers that may spill into the film in r²SCAN+rVV10 and a barrier that electrons in the film probably pin.", "r²SCAN+rVV10": 0.77, "PBEsol": 0.65, "LDA": 0.62, "RPBE": 0.67, "TASK": 0.93}], "agreement": {"margin": 0.05, "all methods": {"on_each_member's_sign": {"agree": 3, "disagree": 0}, "on_each_pair's_order": {"agree": 3, "disagree": 0}}, "PBEsol against r²SCAN+rVV10": {"on_each_member's_sign": {"agree": 3, "disagree": 0}, "on_each_pair's_order": {"agree": 3, "disagree": 0}, "mean_difference": -0.143, "mean_absolute_difference_as_percent_of_the_mean_size": 15.5, "mean_absolute_difference_in_changes_between_members_as_percent_of_their_mean_size": 13.2}, "LDA against r²SCAN+rVV10": {"on_each_member's_sign": {"agree": 3, "disagree": 0}, "on_each_pair's_order": {"agree": 3, "disagree": 0}, "mean_difference": -0.193, "mean_absolute_difference_as_percent_of_the_mean_size": 20.9, "mean_absolute_difference_in_changes_between_members_as_percent_of_their_mean_size": 26.3}, "RPBE against r²SCAN+rVV10": {"on_each_member's_sign": {"agree": 3, "disagree": 0}, "on_each_pair's_order": {"agree": 3, "disagree": 0}, "mean_difference": -0.0967, "mean_absolute_difference_as_percent_of_the_mean_size": 10.4, "mean_absolute_difference_in_changes_between_members_as_percent_of_their_mean_size": 7.9}, "TASK against r²SCAN+rVV10": {"on_each_member's_sign": {"agree": 3, "disagree": 0}, "on_each_pair's_order": {"agree": 3, "disagree": 0}, "mean_difference": 0.223, "mean_absolute_difference_as_percent_of_the_mean_size": 24.1, "mean_absolute_difference_in_changes_between_members_as_percent_of_their_mean_size": 44.7}}}, {"quantity": "the upward polarisation in the film's middle, as a share of the bulk's at the same strain, after relaxing from the upward state", "methods_and_checks": ["Each is a shorted, periodic stack at 0 K, relaxed in r²SCAN+rVV10 in VASP from one domain, with interfaces that the learned potential PET-MAD proposed. The other methods are single points on that structure. The electrodes are strained onto the film, by amounts and in cells that can differ between members. An alloy is one ordered arrangement. A stack with an electrode of pure Fe, Co or Ni has collinear spin, and any other has no spin, even if it's magnetic. The barriers' changes on switching also miss our mark. Eight are a mean of 0.7 eV (130%) from measured ones, which is worse than guessing no change. SrRuO₃'s screening length on BaTiO₃ is 2.1 and 3.4 times two measured ones. An electrode twice as thick moved two stacks' changes by 0.05 eV (14 and 10%). Faces of nearly the same energy can have very different barriers, and the search can miss a lower one. Between HfO₂, Hf₀.₅Zr₀.₅O₂ and ZrO₂ on one electrode, beyond the usual shift between those films, 30% of the barriers differed by over 0.25 eV (14% of their mean), and the worst by 2.5 eV, which can reverse the change on switching. So such a difference may come from the face that was found, and not from the film or electrode."], "members": [{"member": "HfO₂", "note": "Its cell has 52 Å², with an electrode strained by up to 7%. The film is reconstructed at the face that the polarisation points towards, which can move a barrier by several tenths of an eV.", "r²SCAN+rVV10": 0.92}, {"member": "Hf₀.₅Zr₀.₅O₂", "note": "Its cell has 79 Å², with an electrode strained by up to 7%. The film is reconstructed at the face that the polarisation points towards, which can move a barrier by several tenths of an eV. It has doubts on carriers that may spill into the film in r²SCAN+rVV10 and a barrier that electrons in the film probably pin.", "r²SCAN+rVV10": 0.85}, {"member": "ZrO₂", "note": "Its cell has 80 Å², with an electrode strained by up to 6%. The film is reconstructed at the face that the polarisation points towards, which can move a barrier by several tenths of an eV. It has doubts on carriers that may spill into the film in r²SCAN+rVV10 and a barrier that electrons in the film probably pin.", "r²SCAN+rVV10": 0.88}]}, {"quantity": "the top electrode's electron barrier with the polarisation pointing away from it, less that with it pointing towards it, in eV", "methods_and_checks": ["Each is a shorted, periodic stack at 0 K, relaxed in r²SCAN+rVV10 in VASP from one domain, with interfaces that the learned potential PET-MAD proposed. The other methods are single points on that structure. The electrodes are strained onto the film, by amounts and in cells that can differ between members. An alloy is one ordered arrangement. A stack with an electrode of pure Fe, Co or Ni has collinear spin, and any other has no spin, even if it's magnetic. A barrier is the distance from the Fermi level to the film's band edge, extrapolated to its outermost cations along the straight line of the electrostatic potential at its middle's atoms, whose slope is the field. In a polar (001) fluorite that line is fitted with a tail from each face, which falls to 31% a plane, so its field is the one that the middle would have without the faces' distortions. A cubic electrode on a perovskite starts from one registry in both polarities, and otherwise each polarity has its own lowest interfaces. A change in their bonding can outweigh the imperfect screening, and reverse the sign. The barriers' changes on switching also miss our mark. Eight are a mean of 0.7 eV (130%) from measured ones, which is worse than guessing no change. SrRuO₃'s screening length on BaTiO₃ is 2.1 and 3.4 times two measured ones. An electrode twice as thick moved two stacks' changes by 0.05 eV (14 and 10%). Faces of nearly the same energy can have very different barriers, and the search can miss a lower one. Between HfO₂, Hf₀.₅Zr₀.₅O₂ and ZrO₂ on one electrode, beyond the usual shift between those films, 30% of the barriers differed by over 0.25 eV (14% of their mean), and the worst by 2.5 eV, which can reverse the change on switching. So such a difference may come from the face that was found, and not from the film or electrode."], "members": [{"member": "HfO₂", "note": "Its cell has 52 Å², with an electrode strained by up to 7%. The film is reconstructed at the face that the polarisation points towards, which can move a barrier by several tenths of an eV.", "r²SCAN+rVV10": 0.49, "PBEsol": 0.38, "LDA": 0.33, "RPBE": 0.43, "TASK": 0.63}, {"member": "Hf₀.₅Zr₀.₅O₂", "note": "Its cell has 79 Å², with an electrode strained by up to 7%. The film is reconstructed at the face that the polarisation points towards, which can move a barrier by several tenths of an eV. It has doubts on carriers that may spill into the film in r²SCAN+rVV10 and a barrier that electrons in the film probably pin.", "r²SCAN+rVV10": 0.69, "PBEsol": 0.54, "LDA": 0.5, "RPBE": 0.61, "TASK": 0.97}, {"member": "ZrO₂", "note": "Its cell has 80 Å², with an electrode strained by up to 6%. The film is reconstructed at the face that the polarisation points towards, which can move a barrier by several tenths of an eV. It has doubts on carriers that may spill into the film in r²SCAN+rVV10 and a barrier that electrons in the film probably pin.", "r²SCAN+rVV10": 0.62, "PBEsol": 0.49, "LDA": 0.47, "RPBE": 0.54, "TASK": 0.84}], "agreement": {"margin": 0.05, "all methods": {"on_each_member's_sign": {"agree": 3, "disagree": 0}, "on_each_pair's_order": {"agree": 2, "disagree": 0, "too_close_to_tell": 1}}, "PBEsol against r²SCAN+rVV10": {"on_each_member's_sign": {"agree": 3, "disagree": 0}, "on_each_pair's_order": {"agree": 2, "disagree": 0, "too_close_to_tell": 1}, "mean_difference": -0.13, "mean_absolute_difference_as_percent_of_the_mean_size": 21.7, "mean_absolute_difference_in_changes_between_members_as_percent_of_their_mean_size": 20.0}, "LDA against r²SCAN+rVV10": {"on_each_member's_sign": {"agree": 3, "disagree": 0}, "on_each_pair's_order": {"agree": 2, "disagree": 0, "too_close_to_tell": 1}, "mean_difference": -0.167, "mean_absolute_difference_as_percent_of_the_mean_size": 27.8, "mean_absolute_difference_in_changes_between_members_as_percent_of_their_mean_size": 20.0}, "RPBE against r²SCAN+rVV10": {"on_each_member's_sign": {"agree": 3, "disagree": 0}, "on_each_pair's_order": {"agree": 3, "disagree": 0}, "mean_difference": -0.0733, "mean_absolute_difference_as_percent_of_the_mean_size": 12.2, "mean_absolute_difference_in_changes_between_members_as_percent_of_their_mean_size": 10.0}, "TASK against r²SCAN+rVV10": {"on_each_member's_sign": {"agree": 3, "disagree": 0}, "on_each_pair's_order": {"agree": 3, "disagree": 0}, "mean_difference": 0.213, "mean_absolute_difference_as_percent_of_the_mean_size": 35.6, "mean_absolute_difference_in_changes_between_members_as_percent_of_their_mean_size": 70.0}}}, {"quantity": "the top electrode's effective screening length, in Å", "methods_and_checks": ["Each is a shorted, periodic stack at 0 K, relaxed in r²SCAN+rVV10 in VASP from one domain, with interfaces that the learned potential PET-MAD proposed. The other methods are single points on that structure. The electrodes are strained onto the film, by amounts and in cells that can differ between members. An alloy is one ordered arrangement. A stack with an electrode of pure Fe, Co or Ni has collinear spin, and any other has no spin, even if it's magnetic. A barrier is the distance from the Fermi level to the film's band edge, extrapolated to its outermost cations along the straight line of the electrostatic potential at its middle's atoms, whose slope is the field. In a polar (001) fluorite that line is fitted with a tail from each face, which falls to 31% a plane, so its field is the one that the middle would have without the faces' distortions. The effective screening length is ε₀ times the barrier's change on switching, over the displacement field's. A cubic electrode on a perovskite starts from one registry in both polarities, and otherwise each polarity has its own lowest interfaces. A change in their bonding can outweigh the imperfect screening, and reverse the sign. The barriers' changes on switching also miss our mark. Eight are a mean of 0.7 eV (130%) from measured ones, which is worse than guessing no change. SrRuO₃'s screening length on BaTiO₃ is 2.1 and 3.4 times two measured ones. An electrode twice as thick moved two stacks' changes by 0.05 eV (14 and 10%). Faces of nearly the same energy can have very different barriers, and the search can miss a lower one. Between HfO₂, Hf₀.₅Zr₀.₅O₂ and ZrO₂ on one electrode, beyond the usual shift between those films, 30% of the barriers differed by over 0.25 eV (14% of their mean), and the worst by 2.5 eV, which can reverse the change on switching. So such a difference may come from the face that was found, and not from the film or electrode."], "members": [{"member": "HfO₂", "note": "Its cell has 52 Å², with an electrode strained by up to 7%. The film is reconstructed at the face that the polarisation points towards, which can move a barrier by several tenths of an eV.", "r²SCAN+rVV10": 0.044}, {"member": "Hf₀.₅Zr₀.₅O₂", "note": "Its cell has 79 Å², with an electrode strained by up to 7%. The film is reconstructed at the face that the polarisation points towards, which can move a barrier by several tenths of an eV. It has doubts on carriers that may spill into the film in r²SCAN+rVV10 and a barrier that electrons in the film probably pin.", "r²SCAN+rVV10": 0.068}, {"member": "ZrO₂", "note": "Its cell has 80 Å², with an electrode strained by up to 6%. The film is reconstructed at the face that the polarisation points towards, which can move a barrier by several tenths of an eV. It has doubts on carriers that may spill into the film in r²SCAN+rVV10 and a barrier that electrons in the film probably pin.", "r²SCAN+rVV10": 0.059}]}, {"quantity": "the field along the polarisation, in MV/cm", "methods_and_checks": ["Each is a shorted, periodic stack at 0 K, relaxed in r²SCAN+rVV10 in VASP from one domain, with interfaces that the learned potential PET-MAD proposed. The other methods are single points on that structure. The electrodes are strained onto the film, by amounts and in cells that can differ between members. An alloy is one ordered arrangement. A stack with an electrode of pure Fe, Co or Ni has collinear spin, and any other has no spin, even if it's magnetic. A barrier is the distance from the Fermi level to the film's band edge, extrapolated to its outermost cations along the straight line of the electrostatic potential at its middle's atoms, whose slope is the field. In a polar (001) fluorite that line is fitted with a tail from each face, which falls to 31% a plane, so its field is the one that the middle would have without the faces' distortions. A cubic electrode on a perovskite starts from one registry in both polarities, and otherwise each polarity has its own lowest interfaces. A change in their bonding can outweigh the imperfect screening, and reverse the sign. The barriers' changes on switching also miss our mark. Eight are a mean of 0.7 eV (130%) from measured ones, which is worse than guessing no change. SrRuO₃'s screening length on BaTiO₃ is 2.1 and 3.4 times two measured ones. An electrode twice as thick moved two stacks' changes by 0.05 eV (14 and 10%). Faces of nearly the same energy can have very different barriers, and the search can miss a lower one. Between HfO₂, Hf₀.₅Zr₀.₅O₂ and ZrO₂ on one electrode, beyond the usual shift between those films, 30% of the barriers differed by over 0.25 eV (14% of their mean), and the worst by 2.5 eV, which can reverse the change on switching. So such a difference may come from the face that was found, and not from the film or electrode."], "members": [{"member": "HfO₂", "note": "Its cell has 52 Å², with an electrode strained by up to 7%. The film is reconstructed at the face that the polarisation points towards, which can move a barrier by several tenths of an eV.", "r²SCAN+rVV10": -2.79, "PBEsol": -2.15, "LDA": -1.9, "RPBE": -2.44, "TASK": -3.57}, {"member": "Hf₀.₅Zr₀.₅O₂", "note": "Its cell has 79 Å², with an electrode strained by up to 7%. The film is reconstructed at the face that the polarisation points towards, which can move a barrier by several tenths of an eV. It has doubts on carriers that may spill into the film in r²SCAN+rVV10 and a barrier that electrons in the film probably pin.", "r²SCAN+rVV10": -3.96, "PBEsol": -3.09, "LDA": -2.87, "RPBE": -3.47, "TASK": -5.53}, {"member": "ZrO₂", "note": "Its cell has 80 Å², with an electrode strained by up to 6%. The film is reconstructed at the face that the polarisation points towards, which can move a barrier by several tenths of an eV. It has doubts on carriers that may spill into the film in r²SCAN+rVV10 and a barrier that electrons in the film probably pin.", "r²SCAN+rVV10": -3.5, "PBEsol": -2.79, "LDA": -2.66, "RPBE": -3.05, "TASK": -4.79}], "agreement": {"margin": 0.3, "all methods": {"on_each_member's_sign": {"agree": 3, "disagree": 0}, "on_each_pair's_order": {"agree": 2, "disagree": 0, "too_close_to_tell": 1}}, "PBEsol against r²SCAN+rVV10": {"on_each_member's_sign": {"agree": 3, "disagree": 0}, "on_each_pair's_order": {"agree": 2, "disagree": 0, "too_close_to_tell": 1}, "mean_difference": 0.74, "mean_absolute_difference_as_percent_of_the_mean_size": 21.7, "mean_absolute_difference_in_changes_between_members_as_percent_of_their_mean_size": 19.7}, "LDA against r²SCAN+rVV10": {"on_each_member's_sign": {"agree": 3, "disagree": 0}, "on_each_pair's_order": {"agree": 2, "disagree": 0, "too_close_to_tell": 1}, "mean_difference": 0.94, "mean_absolute_difference_as_percent_of_the_mean_size": 27.5, "mean_absolute_difference_in_changes_between_members_as_percent_of_their_mean_size": 21.4}, "RPBE against r²SCAN+rVV10": {"on_each_member's_sign": {"agree": 3, "disagree": 0}, "on_each_pair's_order": {"agree": 3, "disagree": 0}, "mean_difference": 0.43, "mean_absolute_difference_as_percent_of_the_mean_size": 12.6, "mean_absolute_difference_in_changes_between_members_as_percent_of_their_mean_size": 12.0}, "TASK against r²SCAN+rVV10": {"on_each_member's_sign": {"agree": 3, "disagree": 0}, "on_each_pair's_order": {"agree": 3, "disagree": 0}, "mean_difference": -1.21, "mean_absolute_difference_as_percent_of_the_mean_size": 35.5, "mean_absolute_difference_in_changes_between_members_as_percent_of_their_mean_size": 67.5}}}]}